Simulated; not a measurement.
{"formula": "Cs2RbSn2F7", "space_group": "C2/m", "property": "spin–orbit splittings at the band edges", "method": {"name": "r²SCAN with spin–orbit coupling", "program": "dft", "known_error": "In our tests on 11 semiconductors with no atom heavier than tellurium, r²SCAN's split-off energies were typically 5% under the measured ones (in Carrier and Wei, arXiv:cond-mat/0403409), while its gaps are usually too narrow, and its spin splittings have had only one test against measurement (Sakano et al., arXiv:1205.3005)."}, "notes": ["The bands, and so the gap, were made self-consistent with spin–orbit coupling, with no atom moved.", "The crystal has an inversion, which with time reversal keeps every level twofold, so no band's spins are split.", "Coordinates of k are in the reciprocal axes of the conventional cell.", "The remaining notes are on the crystal's structure and ground state.", "The gap of a halide in r²SCAN is typically 25 to 35% too narrow, by our tests."], "values": {"r²SCAN_gap_without_the_coupling_eV": 3.67, "r²SCAN_gap_with_the_coupling_eV": 3.67, "valence_top_at": "zone-boundary point k = (0, 1, 0)", "conduction_bottom_at": "Γ", "valence_spin_splitting_meV": 0, "valence_spin_splitting_coefficient_α_eV_Å": 0, "conduction_spin_splitting_meV": 0, "conduction_spin_splitting_coefficient_α_eV_Å": 0}, "structure": {"cell": {"a": 7.002, "b": 7.092, "c": 11.57, "beta": 102.77}, "sites": [["Cs", "4i", 0.1582, 0, 0.3582], ["Rb", "2a", 0, 0, 0], ["Sn", "4i", 0.4185, 0, 0.8015], ["F", "2b", 0, 0.5, 0], ["F", "4i", 0.2365, 0, 0.6128], ["F", "8j", 0.22, 0.1988, 0.8304]], "relaxed_in": "r²SCAN", "starting_structure": "a calculated one from the Alexandria database"}, "ground_state": {"method": "r²SCAN", "program": "dft", "energy_above_hull_meV_per_atom": 66, "magnetic_order": "none"}, "notes_on_the_results": {"notes": ["Without the coupling, neither edge is a threefold level that lies clear of the other bands, so no split-off energy is given."]}, "run_times": {"this_property": ["r²SCAN+SOC single point with band energies (12 atoms, 48 k-points, with a search for the band edges over many further k-points): 14 s on 16 vCPUs (Intel Xeon)."]}}